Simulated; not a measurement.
{"formula": "NiO", "space_group": "Fm-3m", "property": "the elastic constants, and the bulk, shear and Young's moduli", "method": {"name": "small strains, starting from the crystal as relaxed in vdW-DF3-opt2", "program": "VASP 6.6.1", "run_in": "vdW-DF3-opt2", "as_run": ["VASP strained the relaxed crystal, in vdW-DF3-opt2."], "in_general": "The cell is strained slightly along each independent direction, its atoms are relaxed, and the elastic constants are read from the stresses, in the ground state's own method and magnetic order. The moduli are Hill's means for a dense polycrystal at 0 K. They say how a perfect crystal gives at first, and nothing of when it yields or breaks. Our DFT code, VASP or ABINIT gives the forces and stresses, and our own scripts fit the constants to them. Outside our DFT code they also relax the atoms, and they correct VASP's stress for its cutoff."}, "notes": ["VASP strained the relaxed crystal, in vdW-DF3-opt2."], "values": {"bulk_modulus_in_GPa": 208, "shear_modulus_in_GPa": 78, "Young's_modulus_in_GPa": 208}, "structure": {"cell": {"a": 4.156}, "sites": [["Ni", "4a", 0, 0, 0], ["O", "4b", 0.5, 0.5, 0.5]], "relaxed_in": "vdW-DF3-opt2", "starting_structure": "a measured one from the Crystallography Open Database"}, "notes_on_the_results": {"notes": ["Elastic constants in GPa (atoms relaxed under strains of about 1%, averaged over magnetic domains): C₁₁ = 372, C₁₂ = 127, C₄₄ = 57.0.", "A polycrystal, by Hill's mean: bulk modulus 208 GPa, shear modulus 77.9 GPa, Young's modulus 208 GPa, Poisson's ratio 0.33."]}, "run_times": {"this_calculation": ["The learned potential PET-OMat, finite-difference Hessian to precondition DFT's relaxation, 5 runs (4 atoms): 1 s each on 4 vCPUs (AMD EPYC), summing to 5 s.", "VASP, vdW-DF3-opt2 relaxation in a fixed cell for the elastic constants, 5 runs (4 atoms, 1,372 k-points, spin-polarised, 1 step): 92 s to 2.8 min each on 16 vCPUs (AMD EPYC), summing to 11 min.", "Together these used 3.0 vCPU-hours."]}}